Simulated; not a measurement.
{"formula": "In3AsP2", "space_group": "Cc", "property": "Seebeck coefficient against doping and temperature", "of": {"carriers": "holes"}, "method": {"name": "Boltzmann equation at a constant relaxation time, on r²SCAN's bands with spin–orbit coupling and without rVV10", "program": "The DFT code and BoltzTraP2 26.3.1", "known_error": "In our tests on 18 doped crystals with gaps under 1 eV in r²SCAN, it missed 76 measured coefficients by 24 μV/K in the median, and nine in ten by under 100."}, "notes": ["BoltzTraP2 interpolated the bands from 404 k-points that symmetry leaves distinct, and misses further points near the edges by about 1 meV.", "Each mass is that of one parabolic band with as many holes and the same conductivity or Seebeck coefficient. Those are of the holes alone, and count the undoped crystal's own among them.", "The values without an axis are for grains of all orientations side by side. In so low a symmetry the axes are the conductivity's principal ones, which are found anew at each doping and temperature.", "While one sign of carrier conducts, the coefficient depends on how the relaxation time changes with energy, and not on its length. The second set of values has scattering in proportion to the density of states, which in doped crystals missed measurements by more, nearly always falling short, and sometimes had the wrong sign.", "Doping only moves the Fermi level in the static crystal's bands, which is crude at 10²¹ per cm³. Phonon drag and polarons are left out, and whether the crystal can be so doped or so heated isn't calculated."], "caution": "Some of these results are doubtful; see the notes after them.", "structure": {"cell": {"a": 7.286, "b": 12.624, "c": 7.284, "beta": 109.45}, "sites": [["In", "4a", 0, 0.083, 0], ["In", "4a", 0.0097, 0.2459, 0.5008], ["In", "4a", 0.0118, 0.4124, 0.0086], ["As", "4a", 0.3821, 0.0842, 0.1275], ["P", "4a", 0.3819, 0.2517, 0.6285], ["P", "4a", 0.3825, 0.417, 0.1282]], "relaxed_in": "r²SCAN+rVV10", "starting_structure": "a calculated one from the Alexandria database"}, "values": {"net_doping_per_cm3": [1e+18, 1e+19, 1e+20, 1e+21], "seebeck_coefficient_microvolt_per_K": {"300 K": [477, 285, 130, 46], "600 K": [599, 403, 221, 84], "900 K": [458, 468, 279, 115]}, "seebeck_coefficient_with_scattering_by_density_of_states_microvolt_per_K": {"300 K": [392, 206, 70, 28], "600 K": [465, 315, 144, 50], "900 K": [-438, 250, 200, 70]}, "seebeck_coefficient_by_axis_microvolt_per_K": {"best conducting": {"300 K": [470, 279, 127, 46], "600 K": [594, 399, 218, 85], "900 K": [465, 465, 277, 114]}, "second": {"300 K": [481, 288, 131, 45], "600 K": [601, 405, 223, 85], "900 K": [457, 470, 281, 117]}, "third": {"300 K": [483, 290, 132, 46], "600 K": [602, 407, 224, 84], "900 K": [452, 469, 280, 113]}}, "conductivity_over_relaxation_time_1e18_per_ohm_m_s": {"300 K": [0.053, 0.53, 5.0, 49], "600 K": [0.05, 0.5, 4.9, 48], "900 K": [0.06, 0.49, 4.8, 46]}, "conductivity_over_relaxation_time_by_axis_1e18_per_ohm_m_s": {"best conducting": {"300 K": [0.06, 0.59, 5.4, 50], "600 K": [0.054, 0.54, 5.2, 50], "900 K": [0.063, 0.52, 5.1, 48]}, "second": {"300 K": [0.051, 0.51, 4.9, 48], "600 K": [0.049, 0.49, 4.8, 48], "900 K": [0.059, 0.48, 4.8, 46]}, "third": {"300 K": [0.048, 0.48, 4.7, 47], "600 K": [0.047, 0.47, 4.7, 46], "900 K": [0.058, 0.46, 4.6, 45]}}, "undoped_seebeck_coefficient_microvolt_per_K": {"600 K": -446, "900 K": -277}, "undoped_seebeck_coefficient_with_scattering_by_density_of_states_microvolt_per_K": {"600 K": -568, "900 K": -363}, "undoped_seebeck_coefficient_by_axis_microvolt_per_K": {"best conducting": {"600 K": -434, "900 K": -269}, "second": {"600 K": -449, "900 K": -278}, "third": {"600 K": -455, "900 K": -283}}, "undoped_conductivity_over_relaxation_time_1e18_per_ohm_m_s": {"600 K": 0.0035, "900 K": 0.065}, "undoped_conductivity_over_relaxation_time_by_axis_1e18_per_ohm_m_s": {"best conducting": {"600 K": 0.0035, "900 K": 0.066}, "second": {"600 K": 0.0035, "900 K": 0.066}, "third": {"600 K": 0.0035, "900 K": 0.065}}, "undoped_carriers_of_each_sign_per_cm3": {"600 K": 8200000000000000.0, "900 K": 1.7e+17}, "fermi_level_below_the_valence_band_top_eV": {"300 K": [-0.07, -0.01, 0.09, 0.3], "600 K": [-0.21, -0.09, 0.05, 0.29], "900 K": [-0.37, -0.2, 0.0, 0.28]}, "conductivity_mass_in_electron_masses": {"300 K": [0.53, 0.54, 0.57, 0.58], "600 K": [0.56, 0.57, 0.57, 0.59], "900 K": [0.58, 0.58, 0.58, 0.61]}, "seebeck_mass_in_electron_masses": {"300 K": [0.88, 0.91, 1.1, 1.5], "600 K": [1.1, 1.2, 1.2, 1.5], "900 K": [1.3, 1.3, 1.3, 1.4]}, "highest_power_factor_over_relaxation_time_1e10_W_per_m_K2_s": {"300 K": 11, "600 K": 36, "900 K": 63}, "doping_at_that_power_factor_per_cm3": {"300 K": 6e+20, "600 K": 7e+20, "900 K": 7e+20}, "seebeck_coefficient_at_that_power_factor_microvolt_per_K": {"300 K": 62, "600 K": 106, "900 K": 135}, "with_a_coefficient_of_at_least_100_microvolt_per_K": {"highest_power_factor_over_relaxation_time_1e10_W_per_m_K2_s": {"300 K": 9.4}, "doping_at_that_power_factor_per_cm3": {"300 K": 2e+20}, "seebeck_coefficient_at_that_power_factor_microvolt_per_K": {"300 K": 100}}, "gap_of_these_bands_eV": 0.71}, "ground_state": {"method": "r²SCAN+rVV10", "program": "dft", "energy_above_hull_meV_per_atom": 2, "magnetic_order": "none"}, "notes_on_the_results": {"notes": ["The undoped crystal's own electrons and holes change the coefficient by 10 μV/K or more up to 10¹⁸ per cm³ at 900 K, and the second set's often at heavier doping and lower temperature too. Those values hang on the gap, and on giving electrons and holes the same relaxation time. r²SCAN usually makes a gap too narrow. HSE06 gives these bands a gap of 1.02 eV.", "The bands have a gap of 0.71 eV, against a gap of 0.77 eV without spin–orbit coupling.", "Within 0.3 eV of their top, the valence bands have maxima at Γ (one valley, shared by 2 bands) and at Γ (one valley, 0.18 eV lower).", "The undoped values hang on the gap, and the coefficient above all on the assumption that electrons and holes have the same relaxation time. At 600 K they hold only for a perfect crystal, since a real one's defects can outnumber so few carriers. At 300 K the gap is too wide for the sums to give them.", "The highest power factor is sought among the dopings of 10¹⁷ to 10²¹ per cm³ that give the coefficient the carriers' own sign, and leave the Fermi level within 0.5 eV of the gap. At 300 K its coefficient is under 100 μV/K in size, so the carriers' own conduction of heat would leave a poor thermoelectric.", "The remaining notes are on the crystal's structure and ground state.", "At its size, the gap in r²SCAN+rVV10 is typically 20 to 40% too narrow, by our tests, and can be under half the real one."]}, "run_times": {"this_property": ["r²SCAN single point, 2 runs (12 atoms): 7 s (36 k-points) and 27 s (5×5×5 k-mesh) on 4 vCPUs.", "r²SCAN single point with band energies (12 atoms, 80 k-points, bands at 129 k-points): 39 s on 4 vCPUs (AMD EPYC 9R45).", "r²SCAN single point with band energies (12 atoms, 80 k-points, bands at 5 k-points): 8 s on 16 vCPUs (Intel Xeon).", "r²SCAN+SOC single point with band energies, 4 runs (12 atoms, 4×4×4 k-mesh): from 44 s (bands at 32 k-points) to 2.2 min (bands at 214 k-points) on 16 vCPUs (AMD EPYC), summing to 5.4 min.", "BoltzTraP2, band interpolation and Boltzmann transport (12 atoms, 14 bands, 404 irreducible k-points): 18 s on 4 vCPUs (AMD EPYC).", "BoltzTraP2, band interpolation and search for valleys (12 atoms, 14 bands, 404 irreducible k-points): 15 s on 4 vCPUs (AMD EPYC).", "Together these used 96 vCPU-minutes."]}}